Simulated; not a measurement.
{"formula": "Ti3NbFe8", "space_group": "R3m", "property": "orbital make-up of the electronic states", "method": {"name": "r²SCAN, with Löwdin's projections of the states", "program": "our DFT code", "known_error": "In our tests on 61 crystals, our DFT code and VASP agreed within 0.05 eV on a centre and 1 point on a share nine times in ten, but another choice of orbitals often changes a share by 10 to 60% of itself, and typically moves a centre by 0.1 eV, or by 0.3 for an early metal's d and 0.7 for a metal's p."}, "notes": ["Our DFT code projects the states on free atoms' orbitals, made orthogonal by Löwdin's method, and our own script averages over energy, so counts and shares are approximate.", "A shell's centre is the mean energy of the middle 80% of its filled states, over all its element's atoms, and its marks are the means around their 10% and 90% points. Its count includes its share of the bonds, so a formally empty shell has one too.", "Energies are from the Fermi level, and states are counted down to −12 eV, or −17 for Ti 3d and Nb 4d. A shell may have gaps between its marks, so its centre is a mean and needn't be a level. Weight in a distant band can pull a mark far out, and the centre too.", "Densities of states are of both spins, and are converged to about 5%, except beside narrow peaks and in dips. Those at the Fermi level are averaged over about 0.1 eV, so beside a steep edge they take in its tail.", "The rest of the states lies in shells that aren't named, such as most elements' outer s, or in no orbital, as between the atoms. Most metals' empty p shells aren't projected on, so their neighbours' counts and shares take in part of that weight.", "The remaining notes are on the crystal's structure and ground state.", "r²SCAN puts the magnetic metals Cr, Fe and Co too low in energy beside many of their compounds, so one that has been made can seem unstable, most of all where that element is among its competing phases.", "r²SCAN can give a metal moments that are too large, or that the real one lacks, and can choose the wrong order."], "values": {"filled_shells": {"Ti 3d": {"electrons_per_atom": 2.9, "centre_eV": -2.1, "lower_mark_eV": -4.2, "upper_mark_eV": -0.7}, "Nb 4d": {"electrons_per_atom": 4.4, "centre_eV": -2.66, "lower_mark_eV": -4.7, "upper_mark_eV": -0.7}, "Fe 3d": {"electrons_per_atom": 6.8, "centre_eV": -2.73, "lower_mark_eV": -4.5, "upper_mark_eV": -1.1}}, "states_at_the_fermi_level_per_eV_per_atom": 0.66, "mean_states_per_eV_per_atom_in_ranges_from_the_fermi_level": {"−1.5 to 0 eV": 0.92, "−0.3 to 0 eV": 0.65, "0 to 0.3 eV": 0.87, "0 to 1.5 eV": 1.17}, "shares_at_the_fermi_level_percent": {"Fe 3d": 48, "Ti 3d": 25, "Nb 4d": 12, "the rest": 16}, "states_at_the_fermi_level_per_eV_per_atom_of_its_element": {"Ti 3d": 0.66, "Nb 4d": 0.91, "Fe 3d": 0.47}}, "structure": {"cell": {"a": 4.837, "c": 23.702}, "sites": [["Ti", "3a", 0, 0, 0], ["Ti", "3a", 0, 0, 0.1244], ["Ti", "3a", 0, 0, 0.4982], ["Nb", "3a", 0, 0, 0.6237], ["Fe", "3a", 0, 0, 0.3116], ["Fe", "3a", 0, 0, 0.8116], ["Fe", "9b", 0.1666, 0.8334, 0.3951], ["Fe", "9b", 0.1665, 0.8335, 0.8947]], "relaxed_in": "r²SCAN", "starting_structure": "a guess, made by putting other elements into another crystal's structure, and relaxing or resizing it with learned potentials"}, "ground_state": {"method": "r²SCAN", "program": "our DFT code", "energy_above_hull_meV_per_atom": 5, "magnetic_order": "ferrimagnetic"}, "notes_on_the_results": {"notes": ["Within 1.5 eV of the Fermi level the density of states, per eV and atom and averaged over about 0.1 eV, is highest (2.14) at the lower end of that range. Within 1.5 eV of the Fermi level it is lowest (0.28) at −0.60 eV."]}, "run_times": {"this_property": ["Our DFT code, r²SCAN single point with density of states (12 atoms, 9×9×9 k-mesh, 16×16×16 k-mesh for the density of states, spin-polarised): 3.4 min on 16 vCPUs (AMD EPYC)."]}}